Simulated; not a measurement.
{"formula": "Sr2Zn3(PO4)2(TeO3)2", "space_group": "P2_1/c", "property": "orbital make-up of the electronic states", "method": {"name": "r²SCAN, with Löwdin's projections of the states", "program": "our DFT code", "known_error": "In our tests on 61 crystals, our DFT code and VASP agreed within 0.05 eV on a centre and 1 point on a share nine times in ten, but another choice of orbitals often changes a share by 10 to 60% of itself, and typically moves a centre by 0.1 eV, or by 0.3 for an early metal's d and 0.7 for a metal's p."}, "notes": ["Our DFT code projects the states on free atoms' orbitals, made orthogonal by Löwdin's method, and our own script averages over energy, so counts and shares are approximate.", "A shell's centre is the mean energy of the middle 80% of its filled states, over all its element's atoms, and its marks are the means around their 10% and 90% points. Its count includes its share of the bonds, so a formally empty shell has one too.", "What a shell has below the lowest energy that is counted, as in the 2s bands of N, O and F, is left out, so its count can be short.", "In our tests against measurement (in arXiv:1505.05245 and arXiv:2007.11150), r²SCAN put the d states of Zn and Cd 1.6 to 3.2 eV too high.", "Energies are from the valence-band top, and states are counted down to −12 eV, or −17 for Zn 3d and Te 5s. A shell may have gaps between its marks, so its centre is a mean and needn't be a level. Weight in a distant band can pull a mark far out, and the centre too.", "The shares of the highest filled and the lowest empty state are means over any states that are degenerate with them. Those within 0.3 eV can differ, since a flatter band nearby can outweigh that state.", "The rest of the states lies in shells that aren't named, such as most elements' outer s, or in no orbital, as between the atoms. Most metals' empty p shells aren't projected on, so their neighbours' counts and shares take in part of that weight.", "The empty d shell of Sr is projected on for the shares, and not for the counts.", "The d shell of Sr is wide enough to take in part of the neighbours' states, so its weight in the filled states can be too high.", "These states are calculated without spin–orbit coupling, which would split Te 5p.", "The remaining notes are on the crystal's structure and ground state.", "The gap in r²SCAN is typically 20 to 30% too narrow, by our tests."], "values": {"filled_shells": {"Zn 3d": {"electrons_per_atom": 9.9, "centre_eV": -4.04, "lower_mark_eV": -5.3, "upper_mark_eV": -1.9}, "P 3p": {"electrons_per_atom": 1.0, "centre_eV": -5.01, "lower_mark_eV": -5.9, "upper_mark_eV": -2.7}, "Te 5s": {"electrons_per_atom": 1.4, "centre_eV": -7.81, "lower_mark_eV": -9.8, "upper_mark_eV": -0.5}, "Te 5p": {"electrons_per_atom": 1.9, "centre_eV": -3.94, "lower_mark_eV": -5.8, "upper_mark_eV": -0.8}, "O 2p": {"electrons_per_atom": 5.1, "centre_eV": -2.65, "lower_mark_eV": -6.0, "upper_mark_eV": -0.5}}, "shares_within_0.3_eV_of_the_valence_band_top_percent": {"O 2p": 75, "Zn 3d": 10, "Te 5p": 5, "Te 5s": 5, "Sr 4d": 1, "the rest": 3}, "shares_within_0.3_eV_of_the_conduction_band_bottom_percent": {"Te 5p": 47, "O 2p": 21, "Sr 4d": 5, "Te 5s": 1, "the rest": 26}, "shares_of_the_highest_filled_state_percent": {"O 2p": 72, "Te 5p": 10, "Te 5s": 10, "Zn 3d": 4, "Sr 4d": 1, "the rest": 3}, "shares_of_the_lowest_empty_state_percent": {"Te 5p": 46, "O 2p": 21, "Sr 4d": 1, "Te 5s": 1, "the rest": 30}}, "structure": {"cell": {"a": 5.232, "b": 7.83, "c": 15.321, "beta": 90.85}, "sites": [["Sr", "4e", 0.4998, 0.0487, 0.7984], ["Zn", "2a", 0, 0, 0], ["Zn", "4e", 0.0111, 0.1128, 0.3827], ["P", "4e", 0.0476, 0.2389, 0.1932], ["Te", "4e", 0.4901, 0.2284, 0.5087], ["O", "4e", 0.1147, 0.1097, 0.1216], ["O", "4e", 0.1596, 0.0842, 0.67], ["O", "4e", 0.2035, 0.1844, 0.2767], ["O", "4e", 0.2381, 0.7426, 0.2888], ["O", "4e", 0.2482, 0.7357, 0.5735], ["O", "4e", 0.2921, 0.0486, 0.4595], ["O", "4e", 0.2937, 0.1031, 0.9467]], "relaxed_in": "r²SCAN", "starting_structure": "a measured one from the Crystallography Open Database"}, "ground_state": {"method": "r²SCAN", "program": "our DFT code", "energy_above_hull_meV_per_atom": 0, "magnetic_order": "none"}, "run_times": {"this_property": ["Our DFT code, r²SCAN single point with density of states, 2 runs (46 atoms, 60 k-points, 308-point k-mesh for the density of states): 2.2 to 2.7 min each on 16 vCPUs (AMD EPYC).", "Of these, the runs added for the analysis of the shells (methods run: r²SCAN) used 36 vCPU-minutes.", "Of these, the runs added for the analysis of the band edges (methods run: r²SCAN) used 43 vCPU-minutes.", "A calculation may also rest on runs that weren't added for it."]}}